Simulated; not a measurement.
{"formula": "Nb3Al2C", "space_group": "P4_132", "property": "phonon spectrum", "method": {"name": "harmonic phonons by finite displacements in r²SCAN", "program": "The DFT code for the forces and phonopy 4.13 for the interpolation, with our own scripts for the force constants and sums", "known_error": "In our tests on crystals that r²SCAN makes metals without moments, the entropy at 298 K was typically 2% from the measured one and at worst 13% too low (13 crystals), the highest optical frequency at Γ, without any longitudinal shift, typically 4% and at worst 14% (14), and the zone's boundary wasn't tested."}, "notes": ["The force constants are from frozen waves at 4 distinct wavevectors, on a superlattice that is at least 14 Å across.", "The electrons are smeared by 0.15 eV, which weakens any anomaly that comes from the Fermi surface.", "The sums over the modes are given whether or not the crystal survives to each temperature, and leave out anharmonicity, thermal expansion and the electrons' part.", "The k-points can move a metal's low modes far: in our tests a denser mesh raised one by half in one metal, and made a large imaginary one real in another.", "An instability that the Fermi surface causes between the calculated wavevectors could be missed, as could a weak one to a uniform strain.", "The Debye temperature is that of a Debye spectrum with the same mean frequency, and can lie far from the usual one, which rests on the sound waves.", "The dispersion's lines are in the reciprocal axes of the conventional cell, and run from Γ up to the wave that doubles the primitive cell. A point with * is interpolated, which is least sure for the lowest branches, and can make a real mode imaginary."], "values": {"has_imaginary_modes": false, "highest_frequency_cm-1": 670, "optical_frequencies_at_gamma_cm-1": [143, 150, 150, 150, 166, 166, 168, 168, 168, 173, 173, 173, 177, 177, 186, 186, 186, 189, 189, 199, 202, 202, 202, 210, 210, 210, 222, 222, 223, 223, 223, 225, 227, 227, 227, 256, 256, 256, 272, 272, 272, 283, 290, 290, 290, 304, 313, 313, 313, 340, 340, 340, 374, 374, 374, 377, 377, 553, 553, 553, 567, 567, 567, 568, 568, 608, 665, 665, 665], "frequencies_at_zone_boundary_cm-1": {"X": [99, 99, 101, 101, 146, 146, 150, 150, 163, 163, 166, 166, 172, 172, 173, 173, 179, 179, 190, 190, 194, 194, 196, 196, 201, 201, 215, 215, 216, 216, 218, 218, 222, 222, 226, 226, 229, 229, 236, 236, 266, 266, 278, 278, 284, 284, 290, 290, 302, 302, 319, 319, 331, 331, 364, 364, 375, 375, 376, 376, 550, 550, 560, 560, 562, 562, 567, 567, 634, 634, 670, 670], "M": [115, 115, 117, 117, 135, 135, 145, 145, 154, 154, 167, 167, 169, 169, 172, 172, 175, 175, 191, 191, 200, 200, 201, 201, 207, 207, 210, 210, 214, 214, 222, 222, 222, 222, 226, 226, 235, 235, 239, 239, 266, 266, 267, 267, 285, 285, 290, 290, 301, 301, 311, 311, 342, 342, 363, 363, 372, 372, 374, 374, 553, 553, 555, 555, 563, 563, 565, 565, 646, 646, 662, 662], "R": [128, 128, 128, 128, 137, 137, 137, 137, 152, 152, 152, 152, 160, 160, 160, 160, 194, 194, 194, 194, 207, 207, 207, 207, 208, 208, 208, 208, 221, 221, 221, 221, 225, 225, 225, 225, 247, 247, 247, 247, 254, 254, 254, 254, 288, 288, 288, 288, 303, 303, 303, 303, 355, 355, 355, 355, 373, 373, 373, 373, 558, 558, 558, 558, 558, 558, 558, 558, 658, 658, 658, 658]}, "dispersion_cm-1": {"(ζ, 0, 0)": {"ζ = 0": [0, 0, 0, 143, 150, 150, 150, 166, 166, 168, 168, 168, 173, 173, 173, 177, 177, 186, 186, 186, 189, 189, 199, 202, 202, 202, 210, 210, 210, 222, 222, 223, 223, 223, 225, 227, 227, 227, 256, 256, 256, 272, 272, 272, 283, 289, 289, 289, 304, 313, 313, 313, 340, 340, 340, 374, 374, 374, 377, 377, 553, 553, 553, 567, 567, 567, 568, 568, 608, 665, 665, 665], "ζ = 1/4*": [52, 53, 81, 135, 139, 151, 153, 160, 161, 165, 167, 168, 169, 170, 174, 176, 179, 182, 187, 189, 193, 198, 198, 199, 200, 207, 208, 213, 214, 219, 219, 220, 221, 222, 223, 227, 229, 230, 241, 254, 260, 264, 273, 281, 284, 285, 288, 292, 303, 305, 315, 322, 326, 337, 353, 371, 374, 375, 376, 377, 551, 551, 558, 561, 565, 566, 568, 569, 616, 653, 667, 670], "ζ = 1/2": [99, 99, 101, 101, 146, 146, 150, 150, 163, 163, 166, 166, 172, 172, 173, 173, 179, 179, 190, 190, 194, 194, 196, 196, 201, 201, 215, 215, 216, 216, 218, 218, 222, 222, 226, 226, 229, 229, 236, 236, 266, 266, 278, 278, 284, 284, 290, 290, 302, 302, 319, 319, 331, 331, 364, 364, 375, 375, 376, 376, 550, 550, 560, 560, 562, 562, 567, 567, 634, 634, 670, 670]}, "(ζ, ζ, 0)": {"ζ = 0": [0, 0, 0, 143, 150, 150, 150, 166, 166, 168, 168, 168, 173, 173, 173, 177, 177, 186, 186, 186, 189, 189, 199, 202, 202, 202, 210, 210, 210, 222, 222, 223, 223, 223, 225, 227, 227, 227, 256, 256, 256, 272, 272, 272, 283, 289, 289, 289, 304, 313, 313, 313, 340, 340, 340, 374, 374, 374, 377, 377, 553, 553, 553, 567, 567, 567, 568, 568, 608, 665, 665, 665], "ζ = 1/4*": [67, 73, 113, 133, 140, 145, 147, 153, 158, 162, 165, 165, 169, 170, 173, 175, 177, 183, 186, 190, 194, 195, 200, 200, 204, 206, 210, 212, 215, 218, 218, 221, 222, 222, 225, 226, 228, 231, 239, 249, 260, 266, 270, 279, 284, 286, 289, 292, 302, 304, 312, 320, 329, 340, 356, 370, 373, 374, 376, 376, 550, 553, 557, 560, 562, 565, 566, 569, 623, 652, 664, 670], "ζ = 1/2": [115, 115, 117, 117, 135, 135, 145, 145, 154, 154, 167, 167, 169, 169, 172, 172, 175, 175, 191, 191, 200, 200, 201, 201, 207, 207, 210, 210, 214, 214, 222, 222, 222, 222, 226, 226, 235, 235, 239, 239, 266, 266, 267, 267, 285, 285, 290, 290, 301, 301, 311, 311, 342, 342, 363, 363, 372, 372, 374, 374, 553, 553, 555, 555, 563, 563, 565, 565, 646, 646, 662, 662]}, "(ζ, ζ, ζ)": {"ζ = 0": [0, 0, 0, 143, 150, 150, 150, 166, 166, 168, 168, 168, 173, 173, 173, 177, 177, 186, 186, 186, 189, 189, 199, 202, 202, 202, 210, 210, 210, 222, 222, 223, 223, 223, 225, 227, 227, 227, 256, 256, 256, 272, 272, 272, 283, 289, 289, 289, 304, 313, 313, 313, 340, 340, 340, 374, 374, 374, 377, 377, 553, 553, 553, 567, 567, 567, 568, 568, 608, 665, 665, 665], "ζ = 1/4*": [82, 83, 133, 136, 137, 141, 143, 154, 155, 156, 160, 165, 165, 168, 172, 173, 177, 180, 185, 192, 197, 197, 200, 203, 206, 209, 209, 212, 216, 218, 218, 220, 224, 224, 225, 228, 229, 231, 240, 247, 260, 266, 268, 274, 285, 286, 289, 292, 301, 303, 311, 315, 334, 343, 357, 369, 373, 374, 375, 375, 550, 556, 556, 559, 562, 563, 565, 568, 630, 653, 662, 668], "ζ = 1/2": [128, 128, 128, 128, 137, 137, 137, 137, 152, 152, 152, 152, 160, 160, 160, 160, 194, 194, 194, 194, 207, 207, 207, 207, 208, 208, 208, 208, 221, 221, 221, 221, 225, 225, 225, 225, 247, 247, 247, 247, 254, 254, 254, 254, 288, 288, 288, 288, 303, 303, 303, 303, 355, 355, 355, 355, 373, 373, 373, 373, 558, 558, 558, 558, 558, 558, 558, 558, 658, 658, 658, 658]}}, "density_of_states": {"bin_width_cm-1": 40, "percent_of_modes": [0, 1, 3, 10, 17, 23, 7, 11, 4, 8, 0, 0, 0, 6, 5, 1, 5]}, "mean_frequency_cm-1": 290, "mean_frequency_by_element_cm-1": {"Nb": 195, "Al": 291, "C": 570}, "debye_temperature_of_the_mean_frequency_K": 555, "widest_gap_cm-1": 173, "branch_groups": [{"branches": 48, "range_cm-1": [0, 293], "kinetic_energy_percent": {"Nb": 73, "Al": 26}}, {"branches": 12, "range_cm-1": [301, 377], "kinetic_energy_percent": {"Al": 96}}, {"branches": 8, "range_cm-1": [550, 569], "kinetic_energy_percent": {"C": 94}}, {"branches": 4, "range_cm-1": [608, 670], "kinetic_energy_percent": {"C": 97}}], "zero_point_energy_meV_per_atom": 53.8, "vibrational_free_energy_meV_per_atom": {"50 K": 54, "100 K": 52, "200 K": 43, "298 K": 24, "600 K": -72, "1000 K": -256}, "vibrational_entropy_J_per_K_mol_atoms": {"50 K": 0.8, "100 K": 4.7, "200 K": 14.2, "298 K": 22.0, "600 K": 37.7, "1000 K": 50.1}, "isochoric_heat_capacity_J_per_K_mol_atoms": {"50 K": 2.5, "100 K": 9.6, "200 K": 17.6, "298 K": 20.8, "600 K": 23.7, "1000 K": 24.5}, "isochoric_specific_heat_at_298_K_J_per_g_K": 0.363, "mean_on_site_force_constant_N_per_m": {"Nb": 234, "Al": 141, "C": 237}, "rms_displacement_along_one_axis_at_298_K_Å": {"Nb": 0.055, "Al": 0.068, "C": 0.065}, "rms_displacement_along_one_axis_at_0_K_Å": {"Nb": 0.032, "Al": 0.048, "C": 0.052}}, "structure": {"cell": {"a": 7.095}, "sites": [["Nb", "12d", 0.125, 0.2056, 0.4556], ["Al", "8c", 0.0708, 0.0708, 0.0708], ["C", "4a", 0.375, 0.375, 0.375]], "relaxed_in": "r²SCAN", "starting_structure": "a calculated one from the Materials Project"}, "ground_state": {"method": "r²SCAN", "program": "dft", "energy_above_hull_meV_per_atom": 0, "magnetic_order": "none"}, "notes_on_the_results": {"notes": ["The zone's boundary is listed only where a wave doubles the cell. The softest mode there has 82% of its kinetic energy on Nb and 15% on Al, and moves the atoms mostly across the wavevector."]}, "run_times": {"this_property": ["r²SCAN single point (24 atoms, 256 k-points): 36 s on 4 vCPUs (AMD EPYC).", "r²SCAN single point, 30 runs: from 47 s (24 atoms, 256 k-points) to 5.4 min (48 atoms, 128 k-points) on 16 vCPUs (AMD EPYC), summing to 97 min.", "phonopy, phonon spectrum and thermal properties from given force constants (24 atoms): 2 s on 4 vCPUs (Intel Xeon).", "phonopy, phonon density of states from given force constants (24 atoms): 2 s on 4 vCPUs (Intel Xeon).", "phonopy, phonon dispersion from given force constants (24 atoms): 2 s on 4 vCPUs (Intel Xeon).", "Together these used 26 vCPU-hours."]}}